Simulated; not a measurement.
{"formula": "Al2SiS", "space_group": "I-42d", "property": "lattice thermal conductivity", "of": {"temperature_K": 600}, "method": {"name": "the phonons' Boltzmann equation with three-phonon, four-phonon and isotope scattering, and wave-like tunnelling between branches, on forces from r²SCAN", "program": "The DFT code, phono3py 4.13 and FourPhonon 1.3, with our own scripts for the force constants", "known_error": "In our test of r²SCAN near 300 K on 44 crystals that are bonded in three dimensions, it lay typically 13% above single crystals' measured values and 50% above polycrystals', and one in ten was off by a factor of 2."}, "notes": ["The crystal is taken as perfectly ordered, and any mixing of its elements on one kind of site, as in a solid solution, would usually lower the conductivity, and greatly if their masses differ widely.", "The conductivity is a mean over directions, for the perfect lattice as it is at 0 K, whether or not that survives to this temperature.", "The force constants were fitted to the forces in 140 randomly displaced supercells, with Born charges found by perturbation theory with r²SCAN.", "The strongest bonds set the cubic forces' share, which says little of a loosely held atom.", "The carriers' medians are weighted by the heat that each mode carries, and that of the free path needn't be the product of the other two. These medians follow whichever modes still carry the heat, so more scattering can raise them.", "Branches are counted from the lowest at each wavevector.", "The phonons' mesh has 1,210 wavevectors, and a listed mode's share of the heat is that of all its equivalent wavevectors together. The modes nearest Γ also stand for the longer waves that the mesh misses, so their shares, and those of the lowest frequencies, depend on the mesh.", "Tunnelling between branches is in the conductivity, and is left out of the shares of the heat and of the medians.", "The grains' walls are taken to scatter every phonon. The values by axis within one grain have the bulk crystal's tunnelling.", "Wavevectors q are in the reciprocal axes of the conventional cell.", "The remaining notes are on the crystal's structure and ground state.", "The gap in r²SCAN is typically 20 to 30% too narrow, by our tests."], "structure": {"cell": {"a": 5.545, "c": 11.265}, "sites": [["Al", "8d", 0.2469, 0.25, 0.125], ["Si", "4a", 0, 0, 0], ["S", "4b", 0, 0, 0.5]], "relaxed_in": "r²SCAN", "starting_structure": "a calculated one from the Alexandria database"}, "values": {"conductivity_W_per_m_K": 11, "conductivity_by_axis_W_per_m_K": {"a": 11, "b": 11, "c": 10}, "isotopically_pure_conductivity_W_per_m_K": 11, "conductivity_in_100_nm_grains_W_per_m_K": 6.8, "conductivity_by_axis_within_one_100_nm_grain_W_per_m_K": {"a": 7.0, "b": 7.0, "c": 6.4}, "frequency_below_which_heat_is_carried_in_100_nm_grains_cm-1": {"50%": 100, "90%": 211}, "percent_of_heat_by_the_lowest_three_branches_in_100_nm_grains": 63, "lattice_thermal_diffusivity_mm2_per_s": 5.8, "isochoric_heat_capacity_MJ_per_m3_K": 1.83, "heat_carriers": {"median_free_path_nm": 46, "median_speed_km_per_s": 3.7, "median_lifetime_ps": 11, "percent_of_heat_capacity_that_carries_half_the_heat": 1.8}, "frequency_below_which_heat_is_carried_cm-1": {"50%": 82, "90%": 178}, "percent_of_heat_by_frequency_cm-1": {"0 to 25": 3, "25 to 50": 22, "50 to 75": 19, "75 to 100": 21, "100 to 125": 12, "125 to 150": 7, "150 to 175": 5, "175 to 200": 3, "200 to 225": 3, "225 to 250": 3, "over 250": 2}, "percent_of_heat_by_branch": {"1": 32, "2": 23, "3": 20, "4": 2, "5": 3, "6": 4, "7 to 24": 16}, "modes_that_carry_the_most_heat": [{"branch": 3, "at": "q = (1/11, 0, 0)", "equivalent_wavevectors": 4, "frequency_cm-1": 37, "speed_km_per_s": 6.8, "lifetime_ps": 60, "percent_of_heat": 3.9}, {"branch": 1, "at": "q = (1/11, 0, 1/5)", "equivalent_wavevectors": 8, "frequency_cm-1": 28, "speed_km_per_s": 3.4, "lifetime_ps": 130, "percent_of_heat": 3.8}, {"branch": 3, "at": "q = (1/11, 0, 1/5)", "equivalent_wavevectors": 8, "frequency_cm-1": 61, "speed_km_per_s": 7.3, "lifetime_ps": 20, "percent_of_heat": 2.6}, {"branch": 2, "at": "q = (1/11, 0, 0)", "equivalent_wavevectors": 4, "frequency_cm-1": 26, "speed_km_per_s": 4.6, "lifetime_ps": 67, "percent_of_heat": 2.0}, {"branch": 1, "at": "q = (1/11, 0, 0)", "equivalent_wavevectors": 4, "frequency_cm-1": 25, "speed_km_per_s": 4.6, "lifetime_ps": 60, "percent_of_heat": 1.8}, {"branch": 3, "at": "q = (0, 0, 1/5)", "equivalent_wavevectors": 2, "frequency_cm-1": 42, "speed_km_per_s": 7.1, "lifetime_ps": 44, "percent_of_heat": 1.7}, {"branch": 3, "at": "q = (1/11, 1/11, 1/5)", "equivalent_wavevectors": 8, "frequency_cm-1": 78, "speed_km_per_s": 7.7, "lifetime_ps": 11, "percent_of_heat": 1.5}, {"branch": 1, "at": "q = (1/11, 1/11, 1/5)", "equivalent_wavevectors": 8, "frequency_cm-1": 35, "speed_km_per_s": 3.6, "lifetime_ps": 48, "percent_of_heat": 1.4}], "heat_capacity_weighted_anharmonic_linewidth_percent_of_frequency": 2.2, "cubic_forces_at_classical_thermal_displacements_percent_of_harmonic": 25, "four_phonon_percent_of_heat_carrying_phonons_scattering": 15, "tunnelling_percent_of_conductivity": 4}, "ground_state": {"method": "r²SCAN", "program": "dft", "energy_above_hull_meV_per_atom": 77, "magnetic_order": "none"}, "notes_on_the_results": {"notes": ["The conductivity would be 18% higher without four-phonon scattering, and unchanged in the relaxation-time approximation.", "Our own correction for the longest sound waves, which phono3py's mesh samples poorly, gives 10% of the conductivity.", "Tunnelling isn't calculated again for the mean values without four-phonon scattering, with one isotope of each element and in grains, but is held at 0.40 W/(m K).", "By the fitted force constants, the lowest optical mode at Γ is 129 cm⁻¹, moving the atoms mostly perpendicular to c, with 58% of its kinetic energy on Al, 25% on Si and 17% on S; and the lowest mode of the waves that double the cell, at q = (1/2, 1/2, 0), is 96 cm⁻¹, moving the atoms mostly perpendicular to c, with 50% of its kinetic energy on Al, 25% on Si and 24% on S.", "A separate calculation of its harmonic spectrum, by frozen waves, found no imaginary mode at its own wavevectors."]}, "run_times": {"this_property": ["Drawing of randomly displaced supercells: 1 s on 4 vCPUs (AMD EPYC).", "r²SCAN single point, 66 runs: from 5 s (40 atoms, 9 k-points) to 13 s (40 atoms, 24 k-points) on 16 vCPUs (AMD EPYC), summing to 9.3 min.", "r²SCAN single point, 78 runs: from 7 s (24 atoms, 9 k-points) to 19 s (40 atoms, 6 k-points) on 4 vCPUs (AMD EPYC), summing to 17 min.", "r²SCAN DFPT permittivity and Born charges with their ground state (8 atoms, 5×5×5 k-mesh, further k-points of its own for the field's response): 9 s on 16 vCPUs (AMD EPYC).", "phono3py and FourPhonon, phonon Boltzmann transport with three-phonon scattering and randomly sampled four-phonon processes, after a fit of force constants to given forces (8 atoms, 1,210 three-phonon q-points): 3.0 min on 16 vCPUs (Intel Xeon).", "Together these used 4.5 vCPU-hours."]}}